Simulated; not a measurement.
{"formula": "SrHfTaIr2", "space_group": "I-4m2", "property": "relaxed structure and formation energy", "method": {"name": "r²SCAN", "program": "dft", "known_error": "On alloys and other crystals with few anions or none in our tests, it missed measured formation enthalpies by 0.05 eV per atom and volumes by 1.5% on average. Its competing phases and elements may have used any of our builds. Put on one zero, their energies agreed within 0.13 meV per atom in nine of ten, but about one magnetic run in fifty ended in another state."}, "notes": ["A learned potential took the relaxation's first steps, and DFT finished it. No distortion of lower symmetry was looked for, except any that an order of spins or orbitals brings, so the crystal may be unstable against one.", "The values with spin–orbit coupling rest on a further run, with no atom moved. All the others leave it out.", "The hull is built from a list of measured and predicted phases of these elements, in the same method. Most of those were relaxed by a learned potential and then loosely by DFT, which in a few left the potential's cell as it was.", "In our tests the cohesive energies of 22 transition metals missed by 0.4 eV per atom on average, and a compound carries its elements' errors in proportion.", "The states at the Fermi level are averaged over about 0.1 eV.", "Our list of phases has no other structure of this formula, so none was compared."], "values": {"formation_energy_eV_per_atom": -0.666, "energy_above_hull_meV_per_atom": 24, "cohesive_energy_eV_per_atom": 6.74, "band_gap_eV": 0.0, "states_at_fermi_level_per_eV_per_atom": 0.6, "unenhanced_sommerfeld_coefficient_mJ_per_K2_per_mol_of_atoms": 1.42, "density_g_per_cm3": 12.63, "volume_Å3_per_atom": 21.87, "magnetic_order": "none", "formation_energy_with_spin_orbit_eV_per_atom": -0.673, "band_gap_with_spin_orbit_eV": 0.0, "states_at_fermi_level_with_spin_orbit_per_eV_per_atom": 0.58, "dimensions_of_bonding": 3, "is_polar": false, "nearest_neighbours_Å": {"Hf–Ir": 2.64, "Ta–Ir": 2.64, "Sr–Ir": 3.45}, "neighbours": {"Sr": "8 Ir at 3.45 Å, 4 Hf at 3.52 Å and 4 Ta at 3.52 Å", "Hf": "4 Ir at 2.64 Å, 4 Ta at 3.18 Å and 4 Sr at 3.52 Å [distorted cuboctahedron]", "Ta": "4 Ir at 2.64 Å, 4 Hf at 3.18 Å and 4 Sr at 3.52 Å [distorted cuboctahedron]", "Ir": "2 Hf at 2.64 Å, 2 Ta at 2.64 Å, 1 Ir at 2.66 Å and 4 Sr at 3.45 Å"}, "lowest_mixture_of_other_formulas": [{"formula": "HfIr", "space_group": "Cmcm", "share_of_atoms": 0.4, "formation_energy_eV_per_atom": -1.053, "structure_is_by_analogy": true}, {"formula": "TaIr", "space_group": "Cmcm", "share_of_atoms": 0.3, "formation_energy_eV_per_atom": -0.652, "structure_is_by_analogy": true}, {"formula": "Sr6Ir", "space_group": "Pnma", "share_of_atoms": 0.233, "formation_energy_eV_per_atom": -0.158, "structure_is_from": "Alexandria"}, {"formula": "Ta3Ir", "space_group": "Pm-3n", "share_of_atoms": 0.067, "formation_energy_eV_per_atom": -0.542, "structure_is_by_analogy": true}], "energy_above_that_mixture_meV_per_atom": 24}, "structure": {"cell": {"a": 4.499, "c": 10.806}, "sites": [["Sr", "2a", 0, 0, 0], ["Hf", "2c", 0, 0.5, 0.25], ["Ta", "2d", 0, 0.5, 0.75], ["Ir", "4e", 0, 0, 0.3771]], "relaxed_in": "r²SCAN", "before_relaxation": {"source": "a calculated one from the Alexandria database", "space_group": "I-4m2", "cell": {"a": 4.514, "c": 10.899}, "sites": [["Sr", "2a", 0, 0, 0], ["Hf", "2c", 0, 0.5, 0.25], ["Ta", "2d", 0, 0.5, 0.75], ["Ir", "4e", 0, 0, 0.376]]}}, "notes_on_the_results": {"notes": ["The formation energy is relative to fcc Sr (ferromagnetic in r²SCAN, unlike the real metal; the moments lower that metal by about 8 meV per Sr atom), hcp Hf, bcc Ta and fcc Ir.", "The TaIr in the mixture lies 11 meV per atom below a measured form, which is in space group Pmma (COD 1523600).", "No lower state came from starting with parallel or opposed spins."]}, "run_times": {"relaxation_and_ground_state": ["The learned potential PET-MAD, first guess at the structure, which DFT may not use (5 atoms): 10 s on 4 vCPUs (AMD EPYC).", "r²SCAN single point, 8 runs: from 8 s (5 atoms, 75 k-points, spin-polarised) to 32 s (10 atoms, 144 k-points, spin-polarised, light settings) on 4 vCPUs (AMD EPYC), summing to 2.3 min.", "r²SCAN single point (10 atoms, 144 k-points, spin-polarised, light settings): 14 s on 16 vCPUs (AMD EPYC).", "r²SCAN relaxation (5 atoms, 400 k-points, 6 steps): 19 s on 4 vCPUs (AMD EPYC).", "r²SCAN single point with band energies (5 atoms, 400 k-points, bands at 184 k-points): 23 s on 4 vCPUs (AMD EPYC).", "r²SCAN single point with density of states (5 atoms, 243 k-points, 1,944-point k-mesh for the density of states): 16 s on 4 vCPUs (AMD EPYC).", "r²SCAN+SOC single point with density of states (5 atoms, 243 k-points, 1,944-point k-mesh for the density of states): 22 s on 16 vCPUs (AMD EPYC).", "Together these used 23 vCPU-minutes."]}}